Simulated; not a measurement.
{"formula": "La2IrGa", "space_group": "P2_1/m", "property": "orbital make-up of the electronic states", "method": {"name": "r²SCAN, with Löwdin's projections of the states", "program": "our DFT code", "known_error": "In our tests on 61 crystals, our DFT code and VASP agreed within 0.05 eV on a centre and 1 point on a share nine times in ten, but another choice of orbitals often changes a share by 10 to 60% of itself, and typically moves a centre by 0.1 eV, or by 0.3 for an early metal's d and 0.7 for a metal's p."}, "notes": ["Our DFT code projects the states on free atoms' orbitals, made orthogonal by Löwdin's method, and our own script averages over energy, so counts and shares are approximate.", "A shell's centre is the mean energy of the middle 80% of its filled states, over all its element's atoms, and its marks are the means around their 10% and 90% points. Its count includes its share of the bonds, so a formally empty shell has one too.", "Energies are from the Fermi level, and states are counted down to −12 eV, or −17 for La 5d, Ga 4s and Ga 4p. A shell may have gaps between its marks, so its centre is a mean and needn't be a level. Weight in a distant band can pull a mark far out, and the centre too.", "Densities of states are of both spins, and are converged to about 5%, except beside narrow peaks and in dips. Those at the Fermi level are averaged over about 0.1 eV, so beside a steep edge they take in its tail.", "The rest of the states lies in shells that aren't named, such as most elements' outer s, or in no orbital, as between the atoms. Most metals' empty p shells aren't projected on, so their neighbours' counts and shares take in part of that weight.", "The d shell of La is wide enough to take in part of the neighbours' states, so its weight in the filled states and at the Fermi level can be too high.", "The f shell of La is empty in the free atom, so its count is mixed in from other states, and its weight in the filled states and at the Fermi level depends much on the projection.", "These states are calculated without spin–orbit coupling, which would split Ir 5d."], "structure": {"cell": {"a": 6.294, "b": 4.014, "c": 8.894, "beta": 110.5}, "sites": [["La", "2e", 0.1879, 0.25, 0.4063], ["La", "2e", 0.7264, 0.25, 0.9518], ["Ir", "2e", 0.1137, 0.25, 0.7913], ["Ga", "2e", 0.6548, 0.25, 0.2867]], "relaxed_in": "r²SCAN", "starting_structure": "a calculated one from the Alexandria database"}, "values": {"filled_shells": {"La 5d": {"electrons_per_atom": 2.1, "centre_eV": -2.06, "lower_mark_eV": -4.9, "upper_mark_eV": -0.3}, "La 4f": {"electrons_per_atom": 0.2, "centre_eV": -1.74, "lower_mark_eV": -3.4, "upper_mark_eV": -0.2}, "Ir 5d": {"electrons_per_atom": 8.0, "centre_eV": -2.58, "lower_mark_eV": -3.3, "upper_mark_eV": -1.7}, "Ga 4s": {"electrons_per_atom": 1.3, "centre_eV": -6.16, "lower_mark_eV": -7.0, "upper_mark_eV": -2.2}, "Ga 4p": {"electrons_per_atom": 2.0, "centre_eV": -1.93, "lower_mark_eV": -4.0, "upper_mark_eV": -0.3}}, "states_at_the_fermi_level_per_eV_per_atom": 0.8, "mean_states_per_eV_per_atom_in_ranges_from_the_fermi_level": {"−1.5 to 0 eV": 0.65, "−0.3 to 0 eV": 0.73, "0 to 0.3 eV": 0.74, "0 to 1.5 eV": 0.92}, "shares_at_the_fermi_level_percent": {"La 5d": 44, "Ga 4p": 25, "Ir 5d": 10, "La 4f": 6, "Ga 4s": 2, "the rest": 13}, "states_at_the_fermi_level_per_eV_per_atom_of_its_element": {"La 5d": 0.71, "La 4f": 0.1, "Ir 5d": 0.31, "Ga 4s": 0.062, "Ga 4p": 0.79}}, "ground_state": {"method": "r²SCAN", "program": "our DFT code", "energy_above_hull_meV_per_atom": 38, "magnetic_order": "none"}, "notes_on_the_results": {"notes": ["Within 1.5 eV of the Fermi level the density of states, per eV and atom and averaged over about 0.1 eV, is highest (1.20) at +0.60 eV. Within 1.5 eV of the Fermi level it is lowest (0.20) at the lower end of that range."]}, "run_times": {"this_property": ["Our DFT code, r²SCAN single point with density of states (8 atoms, 270 k-points, 1,408-point k-mesh for the density of states): 30 s on 16 vCPUs (AMD EPYC)."]}}